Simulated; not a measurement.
{"formula": "Ba2LaMoO6", "space_group": "C2/m", "property": "magnetic ground state among collinear orders", "method": {"name": "r²SCAN+U (U = 2.7 eV on Mo)", "program": "dft", "known_error": "On oxides and halides with a U in our tests, it told rightly whether a magnet has a net moment or is an antiferromagnet in 158 of 184, missed measured ordered moments by 0.3 μB on average, and gave an order to 10 of 11 that really have none. Its competing phases and elements may have used any of our builds. Put on one zero, their energies agreed within 0.13 meV per atom in nine of ten, but about one magnetic run in fifty ended in another state."}, "notes": ["The moments are spins alone, and a site's is that within a sphere whose radius is about 0.4 of its atom's shortest bond. That holds only a third to three quarters of a 4d or 5d ion's spin.", "The gap in r²SCAN+U may be too narrow, but a U on Mo or W can also open a gap in a crystal that is really a metal.", "A U can give moments to a compound with one d electron that really has none, as it does the metal SrVO₃, and VO₂, whose ions really pair."], "caution": "Some of these results are doubtful; see the notes after them.", "structure": {"cell": {"a": 10.439, "b": 6.105, "c": 6.167, "beta": 125.55}, "sites": [["Ba", "4i", 0.2472, 0, 0.7378], ["La", "2a", 0, 0, 0], ["Mo", "2d", 0, 0.5, 0.5], ["O", "4i", 0.2807, 0, 0.213], ["O", "8j", 0.0383, 0.2667, 0.3104]], "relaxed_in": "r²SCAN+U (U = 2.7 eV on Mo)", "starting_structure": "a guess, made by putting other elements into another crystal's structure, and relaxing or resizing it with learned potentials"}, "values": {"magnetic_order": "antiferromagnetic", "kind_of_order_is_decided_in_this_method": true, "net_moment_μB_per_formula_unit": 0.0, "site_moments_μB": {"Mo": [0.52, -0.52]}, "list_of_orders": [{"order": "the ground state's order (spins opposed in half of the Mo–Mo pairs at 6.05 Å, 2/3 at 6.10 Å and all at 6.17 Å)", "energy_meV_per_magnetic_atom": -10.8}, {"order": "spins opposed in half of the Mo–Mo pairs at 6.05 Å, 2/3 at 6.10 Å and none at 6.17 Å", "energy_meV_per_magnetic_atom": -6.8}, {"order": "spins opposed in all of the Mo–Mo pairs at 6.05 Å, none at 6.10 Å and all at 6.17 Å", "energy_meV_per_magnetic_atom": -4.4}, {"order": "spins opposed in none of the Mo–Mo pairs at 6.05 Å, 2/3 at 6.10 Å and all at 6.17 Å", "energy_meV_per_magnetic_atom": -4.3}, {"order": "parallel spins", "energy_meV_per_magnetic_atom": 0}]}, "ground_state": {"method": "r²SCAN+U", "program": "dft", "energy_above_hull_meV_per_atom": 16}, "notes_on_the_results": {"notes": ["By their coarse meshes of k-points, the list's energies can be several meV off.", "The crystal's relaxation began in space group P-1 with 10 atoms in the primitive cell, and ended within 0.03 Å of the higher symmetry of space group C2/m.", "Spins are opposed in half of the Mo–Mo pairs at 6.05 Å and in 2/3 at 6.10 Å. The spins form alternating (1 1 −1) layers, 4.3 Å apart. With its spins parallel, the net moment is 1.00 μB per formula unit, which counts the spin outside the spheres too.", "This is the lowest state found from seven collinear starts. The list's distances and energies, per Mo, are from rougher runs with fewer k-points, on the structure relaxed from parallel spins. With the two compared states relaxed and with the full k-points, this state lies 10.9 meV per Mo below parallel spins. The list leaves out further states, from +0.4 up.", "The electrons with a U may settle in several states, and this is the lowest that a search found in this cell."]}}